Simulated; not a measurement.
{"material": "amorphous As₃₈Se₃₇Te₂₅", "nominal_atomic_percent": {"As": 38.0, "Se": 37.0, "Te": 25.0}, "how_its_cells_were_made": "A learned potential (a NEP) cooled 6 melts of about 100 atoms (starting temperature 1200 K) at 0.7 K/ps, under 0.3 GPa, and another, PET-MAD, annealed them. VASP, in r²SCAN+rVV10 without spin, then relaxed each glass's atoms and volume at 0 K. The melts were cooled under a load, which was chosen to bring six trial glasses near their measured densities. So fast a quench leaves more disorder than a real glass has, and the composition may really crystallise or unmix.", "cell": "Number 2 of 6. One cell's values scatter about the glass's.", "atoms_in_the_cell": {"As": 38, "Se": 37, "Te": 25}, "structure": {"method": "A learned potential's quench, last relaxed in r²SCAN+rVV10 by our DFT code.", "cubic_cell_side_angstrom": 14.485, "positions_angstrom": {"As": [[3.05, 5.22, 10.58], [9.79, 4.21, 0.34], [0.57, 13.79, 6.07], [9.69, 10.86, 8.83], [3.67, 14.22, 7.1], [8.1, 10.47, 4.94], [8.18, 1.83, 4.21], [5.91, 5.87, 5.89], [13.66, 7.64, 0.89], [1.14, 0.62, 12.39], [5.97, 4.56, 2.55], [12.36, 1.21, 4.3], [4.69, 4.69, 13.97], [1.65, 6.15, 13.77], [8.11, 7.64, 9.98], [6.15, 11.3, 7.74], [6.6, 8.24, 13.88], [9.51, 1.26, 2.13], [2.32, 8.59, 3.69], [13.69, 0.68, 9.31], [9.36, 9.56, 10.93], [7.21, 13.58, 7.44], [7.99, 8.3, 7.56], [5.24, 4.8, 9.5], [11.72, 5.31, 4.47], [2.28, 10.84, 4.81], [8.15, 3.82, 11.45], [14.35, 4.07, 10.77], [0.05, 6.87, 5.95], [2.63, 0.66, 1.08], [5.9, 3.36, 6.2], [3.3, 13.5, 2.88], [7.16, 10.77, 11.27], [6.89, 13.05, 2.88], [13.15, 3.99, 7.53], [12.91, 9.14, 13.54], [3.98, 3.34, 7.8], [12.51, 1.92, 0.0]], "Se": [[6.66, 5.46, 12.1], [8.3, 6.3, 6.23], [5.65, 14.45, 5.82], [11.62, 5.73, 6.88], [3.96, 12.07, 8.26], [5.75, 10.82, 5.42], [6.01, 8.77, 10.5], [1.1, 10.82, 11.75], [0.64, 5.41, 7.84], [12.19, 3.72, 9.81], [0.77, 13.5, 8.48], [8.14, 4.17, 3.52], [10.47, 13.87, 10.03], [12.67, 14.09, 6.08], [3.47, 6.93, 12.25], [5.06, 6.7, 7.99], [2.43, 7.16, 5.62], [1.6, 11.82, 2.68], [6.94, 10.64, 13.71], [4.27, 1.23, 8.97], [1.01, 2.28, 9.6], [0.96, 13.84, 14.42], [9.98, 6.53, 14.11], [11.98, 3.8, 1.4], [8.57, 4.45, 9.14], [2.69, 4.83, 1.02], [8.15, 11.01, 2.6], [10.29, 9.07, 7.31], [13.51, 14.28, 11.57], [0.18, 10.79, 5.89], [7.85, 14.38, 1.08], [1.44, 8.28, 0.35], [4.57, 8.07, 0.62], [5.99, 3.02, 0.66], [14.08, 5.23, 4.17], [4.96, 12.22, 1.71], [11.18, 14.16, 2.87]], "Te": [[1.3, 8.82, 10.08], [3.45, 10.88, 12.7], [11.13, 12.49, 13.99], [8.15, 7.35, 1.3], [0.44, 1.35, 3.1], [3.59, 3.08, 12.12], [4.09, 13.31, 11.58], [11.64, 7.57, 9.8], [13.72, 9.21, 8.41], [4.91, 8.54, 3.17], [0.15, 3.03, 13.32], [12.66, 6.84, 12.25], [11.06, 7.82, 3.7], [6.69, 1.69, 10.83], [10.09, 2.13, 5.93], [12.01, 11.84, 9.46], [10.6, 9.87, 0.05], [13.41, 9.03, 3.12], [10.57, 2.62, 12.84], [4.36, 3.12, 4.07], [4.76, 0.42, 13.75], [9.2, 13.27, 12.19], [9.05, 12.86, 5.79], [8.43, 1.92, 8.49], [1.25, 1.97, 5.66]]}}, "density": {"method": "The volume that VASP's r²SCAN+rVV10 gave after the learned potential's quench.", "known_error": "It was about 4% under the measured density in 32 chalcogenide glasses and films.", "g_per_cm3": 4.9}, "thermal_conductivity": {"method": "Calculated by the harmonic theory of Allen and Feldman, in r²SCAN+rVV10 without spin, by our plane-wave PAW DFT code. That relaxed the cell's atoms again at its volume, to 0.003 eV/Å, and found its force constants by perturbation theory, at 300 eV and Γ. They were interpolated to 4×4×4 wavevectors. The long-ranged forces of the Born charges are left out in this cell, where the filled and empty levels at that k-point, which may be a defect's, lie within 0.5 eV, and the levels there are smeared by 0.05 eV. A mode's diffusivity sums its couplings to the others by the heat flux, and we gave that sum's delta function a Gaussian's standard deviation of 0.34 meV, which is four spacings of the lower half of the modes. The modes have Bose–Einstein statistics, and the structure is frozen at every temperature. Anharmonicity, the long free paths of sound waves, any electrons' heat and a film's interfaces are left out.", "known_error": "It usually reads low, and it failed its check on changes. For about 35 chalcogenide glasses and films at room temperature, it gave a median of about 0.75 of the measured value, and 0.6 to 1.15 for eight in ten. Most bulk selenides read about 0.7, as did Ge₂Sb₂Te₅, the best-measured film, while one laboratory's films and two Te-rich glasses mostly read high. It followed the changes among bulk Ge–Ga–Se glasses, but among like tellurides it did worse than assuming none. Other temperatures are unchecked, and many such glasses soften or crystallise below 600 K.", "cautions": ["Some of these results are doubtful; see the notes after them."], "at_300_k_w_per_m_k": 0.148, "along_x_y_and_z_at_300_k_w_per_m_k": [0.155, 0.125, 0.163], "by_temperature_w_per_m_k": {"100 K": 0.137, "150 K": 0.143, "200 K": 0.146, "250 K": 0.147, "300 K": 0.148, "400 K": 0.148, "500 K": 0.149, "600 K": 0.149}, "notes_on_the_results": {"cautions": ["In this cell, some interpolated modes away from Γ are imaginary, and are left out."]}}, "run_times": ["r²SCAN+rVV10 relaxation, perturbation theory and Allen–Feldman sums in our DFT code (100 atoms): 1,096 s on 16 vCPUs (AMD EPYC)."]}